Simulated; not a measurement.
{"formula": "Zn2Sn2SbP3", "space_group": "C2", "property": "surface energy and band edges", "of": {"face": "(1 1 0)", "terminations": ["P, with Zn at 0.60 Å beneath it as cut", "Zn, with P at 0.36 Å beneath it as cut"]}, "method": {"name": "r²SCAN+rVV10 on a slab, with HSE06 for the band edges that are marked so", "program": "dft", "known_error": "We haven't tested such a face's values against measurement."}, "notes": ["The surface stress is rough: in our test on one face of a metal, it went from 0.8 to 1.9 N/m with the mesh and the thickness.", "The cut breaks 5.3 Zn–P (2.37 to 2.38 Å), 2.7 Sn–P (2.55 Å) and 2.7 Zn–Sb (2.61 Å) bonds per nm², for the two new faces together.", "The slab's two sides differ, so its energy and stress are their means, and any pair of numbers is in the order of the terminations.", "The slab is bare and stoichiometric. A learned potential (PET-OMat) chose its cut and starting positions, from which r²SCAN+rVV10 relaxed it, with its middle held. A reconstruction may have been missed.", "The values leave out spin–orbit coupling.", "The remaining notes are on the crystal's structure and ground state.", "Without spin–orbit coupling, a narrow gap in r²SCAN+rVV10 of a compound of Sb, Te, Hg or Tl can be too wide as well as too narrow."], "caution": "Some of these results are doubtful; see the notes after them.", "structure": {"cell": {"a": 12.957, "b": 5.784, "c": 5.799, "beta": 116.56}, "sites": [["Zn", "4c", 0.1353, 0, 0.8619], ["Sn", "4c", 0.1284, 0.5349, 0.3912], ["Sb", "2a", 0, 0.2332, 0], ["P", "2b", 0, 0.7947, 0.5], ["P", "4c", 0.25, 0.2703, 0.7678]], "relaxed_in": "r²SCAN+rVV10", "starting_structure": "a calculated one from the Open Quantum Materials Database", "slab": {"atoms": 32, "thickness_A": 20.7, "surface_cell": {"a": 5.8, "b": 7.09, "gamma": 114.1}}}, "values": {"mean_surface_energy_J_per_m2": 0.9, "ionisation_energy_eV": null, "electron_affinity_eV": null, "mean_tensile_surface_stress_averaged_over_directions_N_per_m": 1.1, "outer_atoms_move_out_from_slab_middle_A": [{"P": -0.13}, {"Zn": -0.83}]}, "ground_state": {"method": "r²SCAN+rVV10", "program": "dft", "energy_above_hull_meV_per_atom": 32, "magnetic_order": "none"}, "notes_on_the_results": {"notes": ["Once relaxed, the slab seems to have an electric field inside, which tilts its levels from one face to the other. So its levels are unreliable, and aren't given as values.", "The slab has no gap, because its faces have states of their own or charge passes between them. Moments or a larger reconstruction could open a gap and lower the energy.", "Another cut of this face, which the learned potential puts about as low or lower, wasn't calculated to the end or failed a check."]}, "run_times": {"this_property": ["The learned potential PET-OMat, first guess at the structure, which DFT may not use (8 atoms): 10 s on 4 vCPUs (AMD EPYC).", "The learned potential PET-OMat, screening and relaxations of candidate slabs, 3 runs (at most 128 atoms): from 56 s (1 face) to 3.3 min (15 faces) on 16 vCPUs (Intel Xeon), summing to 5.2 min.", "r²SCAN+rVV10 single point, 31 runs: from 12 s (16 atoms, 90 k-points) to 4.1 min (32 atoms, 80 k-points, cell with vacuum) on 16 vCPUs, summing to 35 min.", "r²SCAN+rVV10 single point, 5 runs: from 25 s (8 atoms, 140 k-points) to 79 s (48 atoms, 15 k-points, cell with vacuum) on 4 vCPUs, summing to 4.0 min.", "r²SCAN+rVV10 relaxation in a fixed cell (24 atoms, 16 k-points, cell with vacuum, 8 steps): 3.0 min on 4 vCPUs (Intel Xeon 6975P-C).", "r²SCAN+rVV10 relaxation in a fixed cell (24 atoms, 42 k-points, cell with vacuum, 4 steps): 6 s on one H100 GPU.", "r²SCAN+rVV10 relaxation in a fixed cell, 10 runs (cell with vacuum): from 22 s (24 atoms, 16 k-points, 4 steps) to 7.4 min (64 atoms, 12 k-points, 10 steps) on 16 vCPUs, summing to 22 min.", "HSE06 single point with band energies (8 atoms, 75 k-points, bands at 3 k-points): 18 s on 16 vCPUs (AMD EPYC).", "r²SCAN+rVV10 single point with band energies, 2 runs (8 atoms, bands at 1 k-point): 14 s (75 k-points) and 21 s (5×5×5 k-mesh) on 4 vCPUs (Intel Xeon).", "r²SCAN+rVV10 single point with band energies, 3 runs (64 atoms, cell with vacuum): from 91 s (15 k-points, bands at 18 k-points) to 4.6 min (15 k-points, bands at 22 k-points) on 16 vCPUs, summing to 10 min.", "HSE06 single point, 5 runs (cell with vacuum): from 84 s (24 atoms, 12 k-points) to 4.5 min (48 atoms, 6 k-points) on 16 vCPUs (Intel Xeon), summing to 16 min.", "Together these used 24 vCPU-hours and 6 s of an H100.", "These runs were for 7 cuts of its faces together."]}}